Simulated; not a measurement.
{"formula": "CsPbI3", "space_group": "Pnma", "property": "the band gap in LAK, TASK, mTASK or HLE17, semilocal stand-ins for a hybrid", "method": {"name": "a meta-GGA made for gaps, starting from the crystal as relaxed in r²SCAN+rVV10", "program": "VASP 6.6.1", "settings": {"functional": "mTASK"}, "run_in": "mTASK", "in_general": "Each meta-GGA is self-consistent on the ground state's structure and magnetic order, without spin–orbit coupling. Against measured gaps, our mean signed errors for s–p semiconductors and for insulators over 4.5 eV were: TASK +0.1 and −0.5 eV, mTASK +0.4 and +0.5, LAK −0.2 and −2.4, HLE17 −0.3 and −1.7, and r²SCAN −0.6 and −2.5. All were low for oxides with empty d shells, and TASK averaged −0.7 in oxides and fluorides. VASP gives the levels, and our own scripts find the band edges. Any check in GPAW calls Libxc through a wrapper of our own for LAK and HLE17, and makes some of its PAW files afresh.", "caveats": ["With Tl, Pb or Bi, mTASK's gaps lay 1.0 eV over the measured ones on average in our six tests, partly for want of spin–orbit coupling.", "Two forms have this group. This is the yellow one, and the black perovskite is calculated apart."]}, "notes": ["With Tl, Pb or Bi, mTASK's gaps lay 1.0 eV over the measured ones on average in our six tests, partly for want of spin–orbit coupling."], "values": {"band_gap_in_mTASK_in_eV": 4.11, "excess_of_the_least_direct_gap_over_the_band_gap_in_mTASK_in_eV": 0.04}, "structure": {"cell": {"a": 10.448, "b": 4.789, "c": 17.746}, "sites": [["Cs", "4c", 0.0836, 0.25, 0.1715], ["Pb", "4c", 0.3396, 0.25, 0.9391], ["I", "4c", 0.1999, 0.25, 0.7862], ["I", "4c", 0.3385, 0.25, 0.5022], ["I", "4c", 0.4669, 0.25, 0.1142]], "relaxed_in": "r²SCAN+rVV10", "starting_structure": "a measured one from the Crystallography Open Database"}, "notes_on_the_results": {"notes": ["Band gap in mTASK, by VASP, on the structure that r²SCAN+rVV10 gave: 4.11 eV, indirect, from a point near k = (0, 0.17, 0) to the zone-boundary point k = (0.5, 0, 0.5). The least direct gap is 4.14 eV, at a point near k = (0.39, 0, 0). Here k is in the reciprocal axes of the conventional cell.", "Band gap in r²SCAN+rVV10 itself, by our DFT code in the ground state: 2.82 eV, indirect, from a point near k = (0, 0.17, 0) to the zone-boundary point k = (0.5, 0, 0.5)."]}, "run_times": {"this_calculation": ["VASP, mTASK ground state and band-edge search (20 atoms, 12 k-points): 25 min on 16 vCPUs (AMD EPYC)."]}}